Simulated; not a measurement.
{"formula": "Fe2Pd4Cu3", "space_group": "C2/m", "property": "relaxed structure and formation energy", "method": {"name": "r²SCAN", "program": "dft", "known_error": "On magnetic metals in our tests, it missed measured formation enthalpies by 0.08 eV per atom and volumes by 2% on average. Its competing phases and elements may have used any of our builds. Put on one zero, their energies agreed within 0.13 meV per atom in nine of ten, but about one magnetic run in fifty ended in another state."}, "notes": ["A learned potential took the relaxation's first steps, and DFT finished it. No distortion of lower symmetry was looked for, except any that an order of spins or orbitals brings, so the crystal may be unstable against one.", "The hull is built from a list of measured and predicted phases of these elements, in the same method. Most of those were relaxed by a learned potential and then loosely by DFT, which in a few left the potential's cell as it was.", "In our tests the cohesive energies of 22 transition metals missed by 0.4 eV per atom on average, and a compound carries its elements' errors in proportion.", "The states at the Fermi level are averaged over about 0.1 eV.", "A label such as Pd1 counts that element's sites, in the structure's order.", "The formation energy is relative to ferromagnetic bcc Fe, fcc Pd (ferromagnetic in r²SCAN, unlike the real metal; the moments lower that metal by about 10 meV per Pd atom) and fcc Cu.", "Our list of phases has no other structure of this formula, so none was compared.", "r²SCAN puts the magnetic metals Cr, Fe and Co too low in energy beside many of their compounds, so one that has been made can seem unstable, most of all where that element is among its competing phases. In our tests, the formation energies of CoSb, Co₂P, Zr₂Co, HfCo₂, FeGe, FeSi and Cr₃Si lay about 0.1 to 0.2 eV per atom above measured ones, but those of Pt's alloys with Cr or Fe (CrPt₃, FePt, FePt₃ and Fe₃Pt) lay about as far below.", "r²SCAN can give a metal moments that are too large, or that the real one lacks, and can choose the wrong order."], "structure": {"cell": {"a": 8.122, "b": 3.834, "c": 7.926, "beta": 104.27}, "sites": [["Fe", "4i", 0.3281, 0, 0.7744], ["Pd", "4i", 0.0097, 0, 0.3322], ["Pd", "4i", 0.335, 0, 0.1125], ["Cu", "2a", 0, 0, 0], ["Cu", "4i", 0.3361, 0, 0.4506]], "relaxed_in": "r²SCAN", "before_relaxation": {"source": "a calculated one from the Alexandria database", "space_group": "C2/m", "cell": {"a": 8.253, "b": 3.861, "c": 8.004, "beta": 105.05}, "sites": [["Fe", "4i", 0.3282, 0, 0.7743], ["Pd", "4i", 0.0093, 0, 0.3326], ["Pd", "4i", 0.3352, 0, 0.1121], ["Cu", "2a", 0, 0, 0], ["Cu", "4i", 0.3349, 0, 0.4488]]}}, "values": {"formation_energy_eV_per_atom": -0.117, "energy_above_hull_meV_per_atom": 34, "cohesive_energy_eV_per_atom": 4.27, "band_gap_eV": 0.0, "states_at_fermi_level_per_eV_per_atom": 0.43, "unenhanced_sommerfeld_coefficient_mJ_per_K2_per_mol_of_atoms": 1.01, "density_g_per_cm3": 10.11, "volume_Å3_per_atom": 13.29, "magnetic_order": "ferromagnetic", "kind_of_order_is_decided_in_this_method": true, "net_moment_μB_per_formula_unit": 7.46, "dimensions_of_bonding": 3, "is_polar": false, "nearest_neighbours_Å": {"Fe–Cu": 2.58, "Fe–Pd": 2.58, "Pd–Cu": 2.58}, "neighbours": {"Fe": "5 Cu (1 at 2.58, 2 at 2.73 and 2 at 2.76 Å) and 7 Pd at 2.58 to 2.67 Å [cuboctahedron]", "Pd1": "3 Fe (2 at 2.58 and 1 at 2.66 Å), 6 Cu at 2.58 to 2.68 Å and 3 Pd (1 at 2.70 and 2 at 2.74 Å) [cuboctahedron]", "Pd2": "4 Fe (2 at 2.61, 1 at 2.66 and 1 at 2.67 Å), 4 Cu (2 at 2.62, 1 at 2.65 and 1 at 2.68 Å) and 4 Pd (2 at 2.74 and 2 at 2.75 Å) [cuboctahedron]", "Cu1": "8 Pd (2 at 2.61, 4 at 2.62 and 2 at 2.65 Å) and 4 Fe at 2.76 Å [cuboctahedron]", "Cu2": "3 Fe (1 at 2.58 and 2 at 2.73 Å), 3 Cu (1 at 2.58 and 2 at 2.60 Å) and 6 Pd (1 at 2.58, 2 at 2.67 and 3 at 2.68 Å) [cuboctahedron]"}, "shortest_distances_of_other_pairs_Å": {"Fe–Fe": 3.83}, "lowest_mixture_of_other_formulas": [{"formula": "FePd2Cu", "space_group": "I4/mmm", "share_of_atoms": 0.8, "formation_energy_eV_per_atom": -0.166, "structure_is_by_analogy": true}, {"formula": "PdCu3", "space_group": "P4/mmm", "share_of_atoms": 0.178, "formation_energy_eV_per_atom": -0.102, "structure_is_from": "the Materials Project"}, {"formula": "Fe", "share_of_atoms": 0.022}], "energy_above_that_mixture_meV_per_atom": 34}, "run_times": {"relaxation_and_ground_state": ["The learned potential PET-OMat, first guess at the structure, which DFT may not use (9 atoms): 19 s on 4 vCPUs (AMD EPYC).", "r²SCAN single point, 2 runs (9 atoms): 13 s (288 k-points, light settings) and 14 s (72 k-points, spin-polarised) on 4 vCPUs (AMD EPYC).", "r²SCAN single point, 19 runs (spin-polarised): from 9 s (9 atoms, 300 k-points, light settings) to 94 s (36 atoms, 128 k-points, light settings) on 16 vCPUs (AMD EPYC), summing to 7.6 min.", "r²SCAN relaxation, 3 runs (spin-polarised): from 24 s (9 atoms, 300 k-points, 5 steps) to 57 s (18 atoms, 441 k-points, 5 steps) on 16 vCPUs (AMD EPYC), summing to 1.9 min.", "r²SCAN single point with band energies, 2 runs (9 atoms, 768 k-points, spin-polarised): 33 s (bands at 266 k-points) and 35 s (bands at 267 k-points) on 16 vCPUs (AMD EPYC).", "Together these used 2.9 vCPU-hours."]}}